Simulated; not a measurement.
{"step": "Si–Si + NH₃ → Si–NH₂ + H–Si", "site": "a vacancy of O", "place": "5.2 Å into the amorphous SiO₂ from interface 1, the Si face, (0001), of 4H-SiC under SiO₂", "stack": "SiO₂ on the polar faces of 4H-SiC", "series": ["the reactions of one O vacancy (at O221, a vacancy of O) in a stack of SiO₂ on the polar faces of 4H-SiC, by the reagent", "the step Si–Si + NH₃ → Si–NH₂ + H–Si, at the O vacancy of amorphous SiO₂ in a stack of SiO₂ on the polar faces of 4H-SiC, by its depth at interface 1, the Si face, (0001), of 4H-SiC under SiO₂"], "model": "The clean cell has 282 atoms and is 11.1 × 11.1 Å in the plane. It repeats 15 Å of 4H-SiC and 11 Å of amorphous SiO₂, with no vacuum. In the plane the 4H-SiC has r²SCAN's lattice constant (a = 3.078 Å). The film is one small, fully bonded network of about 2.2 g/cm³, which stands in for the glass. Interface 1 has 11 Si–O bonds to the film, with one C adatom on three Si. Interface 2 has eight C–Si and three C–O bonds to the film. The cell is one of 48 networks that were annealed by switching bonds under a model of springs, with eight H atoms on chosen sorts of site. The learned potential PET-MAD relaxed the lowest, and r²SCAN chose among eight for a low energy, a clean gap, a small field in the channel and a usual density. The cell was aged until 47 anneals and pushes with PET-MAD proposed nothing that r²SCAN put 0.01 eV lower. r²SCAN then relaxed its atoms and its period. A real interface has many local structures, and this is only one.", "method": "Plane-wave PAW DFT in our DFT code, with waves that fade out about a cutoff of 510 eV and end at 561, the one k-point (¼, ¼, ¼) and 0.01 eV of Gaussian smearing. A model of springs sketched routes for this step, with its possible partners and the sides from which they meet. PET-MAD and another learned potential followed those, and proposed 7 routes. The meta-GGA r²SCAN took a single point at each one's top, and relaxed the ends of the lowest 4, with all atoms free in a fixed lattice. It ran a climbing-image nudged elastic band of five inner images on 1 of them. The screened hybrid HSE06 then relaxed that route's ends and band again. The values in the double range-separated hybrid HISS are single points on HSE06's structures. The values in r²SCAN+rVV10 and the GGA RPBE are single points on r²SCAN's structures. The periodic images of each stage's fitted dipole are removed by this study's own model of layered dielectrics. Every functional's start, top and end were solved with a search for lower electronic states. This is one step at one site of one model, and another mechanism can be lower. The energies have no vibrations, tunnelling or temperature.", "known_errors": "Against 10 measured activation energies of H₂'s reaction with dangling bonds and of the H's loss, with zero-point terms, HSE06 was 0.35 eV off on average (16% of their size). That missed our marks, but beat predicting no change between like cases. The others' mean misses were: HISS 0.36 eV (17%), r²SCAN 0.39 eV (18%). At the Si and Ge of a channel, its barriers counted from H₂ in the gas were on average 0.33 eV too low (21%), and its energies to free an H atom 0.48 eV too high (18%). Some of the measured barriers count from H₂ dissolved in the oxide, which could move that first error by 0.1 eV (6%) either way. Those are all in Si, SiGe, SiC or SiO₂, and no other material's, passivant's or step's energy was checked. In 162 cases drawn at random, a wider search from another seed found a top over 0.1 eV lower in r²SCAN for 11, by up to 1.05 eV (65% of its barrier). In 124 cases, VASP's r²SCAN barrier on the same structures differed by 0.01 eV on average (0.9%). A site alone was relaxed once from the clean stack's structure, with no search for lower forms. ", "notes": ["In HSE06 and r²SCAN the program warned that an end may lie above its minimum, which would make the barrier from it too low.", "In HSE06 the path dips at least 0.16 eV under its start on that side of the top, so the barrier from that dip is higher.", "In r²SCAN the path passes a well of at least 0.36 eV, so it is more than one step, and only one of its tops was climbed.", "In r²SCAN the path dips at least 0.36 eV under its start on that side of the top, so the barrier from that dip is higher.", "In r²SCAN another route's start, with the reactants placed otherwise, lies 0.10 eV under this one's, so the barrier from there is that much higher."], "conventions": "The reaction energy is the end's less the start's. Each is this route's own local minimum, with the reactants or the products side by side, and their lowest form can lie well under it. Atoms keep their numbers in the clean stack, but for added ones and the site's own H, which follow those, and z runs across the layers. Each near atom is given in one periodic image, so a bond may cross the cell's edge. An IAO charge is an atom's charge in our DFT code's intrinsic atomic orbitals.", "bonds_in_HSE06": {"broken": ["Si202–Si217", "N283–H286"], "formed": ["Si202–H286", "Si217–N283"]}, "barrier_eV": {"HSE06": 0.73, "HISS": 0.69, "r²SCAN": 0.76, "r²SCAN+rVV10": 0.72, "RPBE": 1.18}, "reverse_barrier_eV": {"HSE06": 2.3, "HISS": 2.55, "r²SCAN": 2.35, "r²SCAN+rVV10": 2.3, "RPBE": 2.11}, "reaction_energy_eV": {"HSE06": -1.57, "HISS": -1.86, "r²SCAN": -1.59, "r²SCAN+rVV10": -1.58, "RPBE": -0.93}, "eV over the neutral site alone and NH₃ in the gas": {"start": {"HSE06": 0.31, "HISS": 0.23, "r²SCAN": 0.1, "r²SCAN+rVV10": -0.15, "RPBE": 0.72}, "top": {"HSE06": 1.03, "HISS": 0.92, "r²SCAN": 0.86, "r²SCAN+rVV10": 0.58, "RPBE": 1.9}, "end": {"HSE06": -1.26, "HISS": -1.63, "r²SCAN": -1.49, "r²SCAN+rVV10": -1.73, "RPBE": -0.21}}, "agreement_of_the_functionals": {"spread_of_the_barrier": "0.49 eV, or 67% of HSE06's barrier", "all_give_the_reaction_energy_one_sign": true}, "paths": {"HSE06": {"distance_along_it_angstrom": [0.0, 2.21, 4.73, 8.78, 12.25, 15.16, 17.4], "uncorrected_energy_eV": [0.0, -0.16, 0.2, 0.11, 0.04, 0.74, -1.57], "lengths_angstrom": {"Si202–Si217": [2.59, 2.59, 2.61, 2.59, 2.61, 3.56, 3.68], "Si202–H286": [5.47, 4.91, 4.45, 2.65, 3.21, 2.07, 1.46], "Si217–N283": [4.73, 3.79, 3.13, 2.05, 2.03, 1.81, 1.69], "N283–H286": [1.01, 1.01, 1.01, 1.01, 1.02, 1.05, 2.51]}}, "r²SCAN": {"distance_along_it_angstrom": [0.0, 3.04, 5.5, 9.46, 13.32, 16.81, 19.08], "uncorrected_energy_eV": [0.0, -0.36, 0.05, 0.19, 0.0, 0.77, -1.59], "lengths_angstrom": {"Si202–Si217": [2.59, 2.59, 2.6, 2.62, 2.57, 3.52, 3.66], "Si202–H286": [5.33, 4.88, 4.83, 2.8, 3.42, 2.1, 1.46], "Si217–N283": [4.69, 3.52, 3.4, 2.06, 2.13, 1.82, 1.7], "N283–H286": [1.01, 1.02, 1.01, 1.01, 1.02, 1.05, 2.52]}}}, "hydrogen's_vibrations_in_r²SCAN": {"moving_atoms_with_all_others_held": ["H286"], "harmonic_modes_per_cm": {"start": [753, 1281, 3442], "top": [806, 1262, 2711], "end": [722, 1009, 2316]}, "note": "The top's unstable mode needs atoms that are held here, so it isn't among these, and the top's zero-point term keeps a mode too many.", "zero_point_energy_to_add_eV": {"barrier": {"H": -0.043, "D": -0.031}, "reverse_barrier": {"H": 0.045, "D": 0.032}, "reaction_energy": {"H": -0.089, "D": -0.063}}}, "rates": {"about": "Estimates as (kT/h) exp(−barrier/kT), with any zero-point term above, and with no entropy or tunnelling. They are for atoms that already lie as at that end, so the supply of a reactant isn't in them. A barrier under 0.15 eV has none, nor has a path with no top between its ends, or an end that is held or that lies over a dip. The isotope ratio is from the harmonic partition functions of the modes above. An error of 0.1 eV is a factor of 18 at 125 °C, and of 6 at 400 °C.", "reverse at 125 °C": {"log10_per_second": {"HSE06": -16.8, "HISS": -19.9, "r²SCAN": -17.4, "r²SCAN+rVV10": -16.8, "RPBE": -14.4}, "spread_in_decades": 5.5, "rate_over_that_with_D_for_every_moving_H": 0.7}, "reverse at 400 °C": {"log10_per_second": {"HSE06": -4.4, "HISS": -6.3, "r²SCAN": -4.8, "r²SCAN+rVV10": -4.4, "RPBE": -3.0}, "spread_in_decades": 3.3, "rate_over_that_with_D_for_every_moving_H": 0.8}}, "electrons_in_HSE06": {"gap of 4H-SiC, eV": 3.13, "start": {"iao_charges": {"N283": -0.86, "H284": 0.29, "H285": 0.29, "H286": 0.29, "Si217": 1.39, "Si202": 1.43}, "localised orbitals over the valence edge of 4H-SiC": [{"eV": -1.71, "spin": "both", "filling": 1.0, "largest_shares": {"Si217": 0.14, "Si202": 0.13, "O268": 0.04, "O239": 0.04}}, {"eV": -0.52, "spin": "both", "filling": 1.0, "largest_shares": {"N283": 0.6}}]}, "top": {"iao_charges": {"N283": -0.75, "H284": 0.36, "H285": 0.35, "H286": 0.29, "Si217": 1.78, "Si202": 0.91}, "localised orbitals over the valence edge of 4H-SiC": [{"eV": 1.55, "spin": "both", "filling": 1.0, "largest_shares": {"Si202": 0.47, "H286": 0.15, "O265": 0.08, "O268": 0.07}}]}, "end": {"iao_charges": {"N283": -0.97, "H284": 0.32, "H285": 0.32, "H286": -0.18, "Si217": 1.77, "Si202": 1.58}, "localised orbitals over the valence edge of 4H-SiC": [{"eV": -1.04, "spin": "both", "filling": 1.0, "largest_shares": {"N283": 0.45, "H286": 0.08}}]}}, "ends_in_HSE06": {"start": [{"atom": "N283", "bonds_angstrom": {"H286": 1.011, "H284": 1.011, "H285": 1.012}, "bond_angles_degrees": [106.6, 107.0, 107.0]}, {"atom": "H284", "bonds_angstrom": {"N283": 1.011}}, {"atom": "H285", "bonds_angstrom": {"N283": 1.012}}, {"atom": "H286", "bonds_angstrom": {"N283": 1.011}}, {"atom": "Si217", "bonds_angstrom": {"O236": 1.645, "O239": 1.658, "O267": 1.668, "Si202": 2.594}, "bond_angles_degrees": [97.1, 99.6, 106.0, 115.9, 116.8, 122.1]}, {"atom": "Si202", "bonds_angstrom": {"O268": 1.621, "O243": 1.644, "O265": 1.646, "Si217": 2.594}, "bond_angles_degrees": [102.4, 104.2, 104.4, 108.5, 116.5, 119.4]}], "end": [{"atom": "N283", "bonds_angstrom": {"H285": 1.01, "H284": 1.011, "Si217": 1.695}, "bond_angles_degrees": [109.6, 115.0, 115.8]}, {"atom": "H284", "bonds_angstrom": {"N283": 1.011}}, {"atom": "H285", "bonds_angstrom": {"N283": 1.01}}, {"atom": "H286", "bonds_angstrom": {"Si202": 1.455}}, {"atom": "Si217", "bonds_angstrom": {"O236": 1.607, "O239": 1.641, "O267": 1.651, "N283": 1.695}, "bond_angles_degrees": [101.9, 108.3, 108.3, 108.6, 113.2, 116.0]}, {"atom": "Si202", "bonds_angstrom": {"H286": 1.455, "O268": 1.614, "O243": 1.634, "O265": 1.639}, "bond_angles_degrees": [101.2, 103.7, 104.7, 110.8, 114.2, 122.5]}]}, "near_atoms_in_HSE06_angstrom": {"start": {"H286": [4.66, -1.25, 2.92], "N283": [4.66, -2.01, 2.25], "H284": [4.89, -2.85, 2.75], "H285": [3.7, -2.11, 1.93], "Si202": [-0.38, 0.35, 1.51], "O268": [-1.43, -0.76, 1.0], "Si217": [1.65, 0.84, -0.04], "O229": [-2.02, -0.47, -1.45], "Si207": [-2.34, -1.38, -0.17], "O267": [1.4, 1.99, -1.22], "O239": [2.73, 1.22, 1.16], "O243": [0.29, -0.37, 2.83], "O236": [2.36, -0.34, -0.94], "O247": [-1.87, -2.92, -0.37], "O265": [-1.32, 1.6, 2.02], "O190": [-1.22, 3.23, -1.18], "Si194": [-2.31, -0.4, -3.0], "O225": [0.95, 0.78, -3.56], "Si219": [1.37, 2.18, -2.83], "O231": [1.41, -2.76, 2.65], "O277": [-1.25, -1.46, -3.64], "Si208": [0.59, -1.74, 3.61], "O264": [2.79, -2.62, -2.0], "Si220": [3.4, -1.12, -1.93], "Si192": [-2.45, 2.78, 2.12], "Si197": [4.3, 1.43, 1.6], "O269": [0.39, 4.72, 1.05], "O254": [5.19, 0.42, 0.77], "O223": [-1.65, 4.11, 2.62], "Si212": [1.98, -4.21, 3.09], "O259": [2.76, -4.8, 1.79], "O252": [4.86, 1.24, 3.12], "H189": [5.1, -3.52, 0.53], "O275": [2.86, -3.98, 4.43], "O228": [4.3, -1.16, 5.22], "Si195": [4.02, -4.24, 5.53], "Si196": [-5.43, -1.87, 5.76], "O249": [5.39, -3.37, 5.22]}, "top, those over 0.1 Å from the start": {"H286": [0.0, 0.0, 0.0], "N283": [0.82, -0.48, -0.45], "H284": [1.03, -1.3, 0.12], "H285": [0.65, -0.78, -1.41], "Si202": [-0.69, 0.56, 1.87], "O268": [-1.6, -0.76, 1.24], "Si217": [2.08, 0.82, -0.36], "Si207": [-2.33, -1.36, -0.02], "O267": [1.5, 2.03, -1.28], "O239": [2.73, 1.12, 1.09], "O243": [-0.01, -0.31, 3.16], "O236": [3.15, 0.05, -1.26], "O265": [-1.9, 1.51, 2.54], "Si219": [1.44, 2.22, -2.89], "O231": [1.34, -2.63, 2.69], "Si208": [0.46, -1.71, 3.72], "O264": [2.87, -2.53, -1.95], "Si220": [3.78, -1.17, -2.1], "Si192": [-2.64, 2.91, 2.28], "Si197": [4.31, 1.32, 1.57], "O254": [5.09, 0.12, 0.84], "Si212": [1.95, -4.09, 3.09], "O259": [2.73, -4.66, 1.77], "O275": [2.85, -3.88, 4.41]}, "end, those over 0.1 Å from the start": {"H286": [0.02, 1.49, 1.28], "N283": [0.89, -0.5, 0.01], "H284": [1.22, -1.28, 0.55], "H285": [0.37, -0.83, -0.79], "Si202": [-0.83, 0.53, 1.96], "O268": [-1.66, -0.61, 1.17], "Si217": [2.03, 0.7, -0.33], "Si207": [-2.34, -1.32, -0.08], "O239": [2.75, 1.15, 1.07], "O243": [0.01, -0.31, 3.08], "O236": [3.15, 0.07, -1.3], "O247": [-1.8, -2.85, -0.26], "O265": [-1.98, 1.52, 2.59], "O231": [1.34, -2.64, 2.68], "Si208": [0.47, -1.71, 3.7], "O264": [2.88, -2.55, -1.97], "Si220": [3.75, -1.17, -2.11], "Si192": [-2.68, 2.95, 2.29], "Si197": [4.31, 1.33, 1.54], "O254": [5.1, 0.12, 0.84], "Si212": [1.95, -4.1, 3.08], "O259": [2.73, -4.67, 1.77], "O275": [2.85, -3.86, 4.41]}}, "run_times": ["r²SCAN relaxation in our DFT code (282 atoms): 48 s on 16 vCPUs (AMD EPYC).", "r²SCAN single point with a search for lower states in our DFT code, 5 runs (281 to 285 atoms): 98 to 258 s each on 16 vCPUs (AMD EPYC, Intel Xeon).", "sketches of the reaction's routes from a model of springs: 7 s on 2 vCPUs (AMD EPYC).", "searches for saddles and their ends with a learned potential, and not DFT (285 atoms): 112 s on one shared H100.", "r²SCAN single point in our DFT code, 7 runs (285 atoms): 34 to 122 s each on 16 vCPUs (AMD EPYC, AMD EPYC 9755, Intel Xeon).", "r²SCAN relaxation of a reaction's end in our DFT code, 15 runs (281 to 285 atoms): 78 to 432 s each on 16 vCPUs (AMD EPYC, AMD EPYC 9755, Intel Xeon).", "search of the reaction's routes with the learned potential PET-MAD (285 atoms): 1,299 s on 16 vCPUs (AMD EPYC).", "r²SCAN elastic band in our DFT code (285 atoms): 2,659 s on 16 vCPUs (Intel Xeon).", "HSE06 relaxation in our DFT code (282 atoms): 221 s on 16 vCPUs (AMD EPYC).", "HSE06 single point with a search for lower states in our DFT code (282 atoms): 29 s on one H200.", "HSE06 relaxation of a reaction's end in our DFT code, 2 runs (285 atoms): 312 to 900 s each on 16 vCPUs (AMD EPYC, Intel Xeon).", "HSE06 elastic band in our DFT code (285 atoms): 4,584 s on 32 vCPUs (AMD EPYC).", "HSE06 single point with a search for lower states in our DFT code, 4 runs (281 to 285 atoms): 30 to 31 s each on one H100.", "HSE06 relaxation of a reaction's end in our DFT code (281 atoms): 15 s on one H100.", "HISS single point with a search for lower states in our DFT code, 4 runs (281 to 285 atoms): 45 to 46 s each on one H100.", "HISS single point with a search for lower states in our DFT code (282 atoms): 53 s on one H200.", "RPBE single point with a search for lower states in our DFT code, 5 runs (281 to 285 atoms): 84 to 241 s each on 16 vCPUs (AMD EPYC, Intel Xeon).", "r²SCAN+rVV10 single point with a search for lower states in our DFT code, 5 runs (281 to 285 atoms): 80 to 579 s each on 16 vCPUs (AMD EPYC, Intel Xeon).", "r²SCAN displacements of hydrogen in our DFT code, 3 runs (285 atoms): 154 to 434 s each on 16 vCPUs (Intel Xeon)."]}